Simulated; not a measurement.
{"formula": "RbPu2F8", "space_group": "C2/m", "property": "band gap", "method": {"name": "HSE06, without phonons or spin–orbit coupling", "program": "dft", "known_error": "We have no test on such magnets, and in our tests on four magnetic dioxides of actinides HSE06 missed the measured gap by 0.3 eV on average."}, "notes": ["The least direct gap is taken within one spin.", "HSE06 with spin–orbit coupling isn't set up here for magnets.", "Spin–orbit coupling, which is left out, splits a partly filled f shell, and may change this gap markedly.", "Coordinates of k are in the reciprocal axes of the conventional cell.", "The remaining notes are on the crystal's structure and ground state.", "A partly filled 5f shell has several states in r²SCAN, and a calculation can end in one that is up to 0.1 eV per atom above the lowest, with another gap and another ranking of the magnetic orders.", "r²SCAN can give a metal moments that are too large, or that the real one lacks, and can choose the wrong order."], "caution": "The crystal's structure or ground state is in some doubt; see the notes after the results.", "values": {"band_gap_eV": 0.25, "gap_type": "indirect", "valence_top_at": "zone-boundary point k = (0, 1, 0.5)", "conduction_bottom_at": "Γ", "least_direct_gap_eV": 0.38, "least_direct_gap_at": "zone-boundary point k = (0, 0, 0.5)", "band_gap_with_spin_orbit_eV": null}, "structure": {"cell": {"a": 7.126, "b": 11.026, "c": 4.426, "beta": 98.58}, "sites": [["Rb", "2a", 0, 0, 0], ["Pu", "4h", 0, 0.3245, 0.5], ["F", "4g", 0, 0.265, 0], ["F", "4i", 0.3953, 0, 0.2404], ["F", "8j", 0.1906, 0.148, 0.5734]], "relaxed_in": "r²SCAN", "starting_structure": "a calculated one from the Alexandria database"}, "ground_state": {"method": "r²SCAN", "program": "dft", "energy_above_hull_meV_per_atom": 0, "band_gap_eV": 0.0, "band_gap_with_spin_orbit_eV": 0.0, "magnetic_order": "ferromagnetic", "kind_of_order_is_decided_in_this_method": false}, "notes_on_the_results": {"notes": ["Both edges belong to the majority spin.", "The remaining notes are on the crystal's structure and ground state.", "The ground state's moments on plutonium are the spins alone, without the orbital moments that spin–orbit coupling brings. The real moments on plutonium, and their order, may be quite different, or they may vanish.", "The magnetic order is undecided, since an order that lay near or below parallel spins in rougher runs has no final run on this structure.", "A distortion to a lower symmetry shifts atoms by up to 0.02 Å, which is averaged out in the structure that is given.", "The ground state's Fermi level lies about 0.1 eV above a gap of about 1.0 eV, with 1 electron between them for every 11 atoms. r²SCAN puts the filled 5f levels of plutonium too high and the empty ones too low, which can close a gap, and then makes its magnetic order unreliable. Such salts are usually insulators, so the real crystal may well have a gap."]}, "run_times": {"this_property": ["HSE06 single point with band energies, 3 runs (11 atoms, 96 k-points, spin-polarised): from 9.8 min to 14 min (both of those: bands at 2 k-points) on 16 vCPUs, summing to 34 min.", "PBEsol+U single point, 2 runs (11 atoms, 18 k-points, spin-polarised): 19 to 26 s each on 4 vCPUs (Intel Xeon).", "PBEsol+U search for the lowest filling of the orbitals (11 atoms, 18 k-points, spin-polarised, light settings): 68 s on 4 vCPUs (Intel Xeon).", "Together these used 9.2 vCPU-hours."]}}